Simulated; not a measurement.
{"formula": "Li2OsO5", "space_group": "Cc", "property": "effective masses", "method": {"name": "r²SCAN without spin–orbit coupling or phonons, as the bare bands' conductivity masses, averaged over each edge's carriers at 300 K", "program": "The DFT code and BoltzTraP2 26.3.1"}, "notes": ["A carrier's mass is the harmonic mean over directions.", "The distance to the next band is the least at one k-point, among the states within 0.1 eV of the edge.", "Spin–orbit coupling on its heavy atoms can change the masses markedly.", "Coordinates of k are in the reciprocal axes of the conventional cell.", "The remaining notes are on the crystal's structure and ground state.", "The gap in r²SCAN is typically 20 to 30% too narrow, by our tests."], "caution": "Some of these results are doubtful; see the notes after them.", "structure": {"cell": {"a": 10.043, "b": 5.123, "c": 8.073, "beta": 115.29}, "sites": [["Li", "4a", 0, 0.0598, 0], ["Li", "4a", 0.1662, 0.3577, 0.3954], ["Os", "4a", 0.3764, 0.0623, 0.1886], ["O", "4a", 0.048, 0.3486, 0.8792], ["O", "4a", 0.2037, 0.1046, 0.5906], ["O", "4a", 0.2963, 0.2932, 0.2843], ["O", "4a", 0.3827, 0.2228, 0.0039], ["O", "4a", 0.4669, 0.2429, 0.6956]], "relaxed_in": "r²SCAN", "starting_structure": "a calculated one from the Alexandria database"}, "values": {"electron_mass_mₑ": 8.0, "electron_masses_by_direction_mₑ": {"at 8° from a": 4.0, "along b": 10, "at 8° from the normal to the ab plane": 33}, "electron_density_of_states_mass_mₑ": 12, "effective_density_of_conduction_states_at_300_K_per_cm3": 1e+21, "conduction_bottom_at": "near k = (0.18, 0, −0.49)", "distance_to_the_next_conduction_band_eV": 0.0, "hole_mass_mₑ": 6.9, "hole_masses_by_direction_mₑ": {"at 11° from the normal to the bc plane": 3.4, "at 11° from c": 10, "along b": 24}, "hole_density_of_states_mass_mₑ": 8.8, "effective_density_of_valence_states_at_300_K_per_cm3": 6.5e+20, "valence_top_at": "zone-boundary point k = (1, 0, 0)", "distance_to_the_next_valence_band_eV": 0.1}, "ground_state": {"method": "r²SCAN", "program": "dft", "energy_above_hull_meV_per_atom": 25, "magnetic_order": "none"}, "notes_on_the_results": {"on_the_method": {"known_error": "We have no test on bands as narrow as its electrons' and holes', whose masses depend strongly on the functional, and whose real carriers often hop as small polarons."}}, "run_times": {"this_property": ["r²SCAN single point with band energies, 5 runs (16 atoms, 60 k-points): from 9 s (bands at 85 k-points) to 44 s (bands at 291 k-points) on 16 vCPUs (Intel Xeon), summing to 2.4 min.", "r²SCAN single point with band energies (16 atoms, 60 k-points, bands at 1 k-point): 14 s on 4 vCPUs (Intel Xeon).", "BoltzTraP2, band interpolation and Boltzmann transport (16 atoms, 4 bands, 524 irreducible k-points): 8 s on 4 vCPUs (Intel Xeon).", "Together these used 39 vCPU-minutes."]}}